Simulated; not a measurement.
{"formula": "VMo2Se2S4", "space_group": "P3m1", "property": "relaxed structure and formation energy", "method": {"name": "r²SCAN+rVV10", "program": "dft", "known_error": "On layered crystals in our tests, it missed measured formation enthalpies by 0.08 eV per atom and volumes by 1.9% on average. Its competing phases and elements may have used one too. Put on one zero, their energies agreed within 0.13 meV per atom in nine of ten, but about one magnetic run in fifty ended in another state."}, "notes": ["A learned potential took the relaxation's first steps, and DFT finished it. No distortion of lower symmetry was looked for, except any that an order of spins or orbitals brings, so the crystal may be unstable against one.", "The hull is built from a list of measured and predicted phases of these elements, in the same method. Most of those were relaxed by a learned potential and then loosely by DFT, which in a few left the potential's cell as it was.", "In our tests the cohesive energies of 22 transition metals missed by 0.4 eV per atom on average, and a compound carries its elements' errors in proportion.", "A label such as Mo1 counts that element's sites, in the structure's order.", "The formation energy is relative to bcc V, bcc Mo, trigonal Se and orthorhombic S₈.", "Our list of phases has no other structure of this formula, so none was compared.", "r²SCAN+rVV10 can choose the wrong magnetic order, or give one to a crystal that really has none."], "caution": "Some of these results are doubtful; see the notes after them.", "values": {"formation_energy_eV_per_atom": -0.922, "energy_above_hull_meV_per_atom": 29, "cohesive_energy_eV_per_atom": 4.77, "band_gap_eV": 0.21, "gap_is_direct": false, "least_direct_gap_eV": 0.9, "density_g_per_cm3": 5.05, "volume_Å3_per_atom": 19.34, "magnetic_order": "ferromagnetic", "kind_of_order_is_decided_in_this_method": false, "net_moment_μB_per_formula_unit": 1.0, "dimensions_of_bonding": 2, "is_polar": true, "nearest_neighbours_Å": {"Mo–S": 2.41, "V–Se": 2.46}, "neighbours": {"V": "6 Se at 2.46 Å and 6 V at 3.22 Å [VSe₆ trigonal prism]", "Mo1 and Mo2": "6 S at 2.41 Å and 6 Mo at 3.22 Å [MoS₆ trigonal prism]", "Se1 and Se2": "3 V at 2.46 Å", "S1, S2, S3 and S4": "3 Mo at 2.41 Å"}, "lowest_mixture_of_other_formulas": [{"formula": "MoS2", "space_group": "P6_3/mmc", "share_of_atoms": 0.333, "formation_energy_eV_per_atom": -0.991, "structure_is_from": "the Materials Project"}, {"formula": "Mo3Se4S2", "space_group": "Cmcm", "share_of_atoms": 0.333, "formation_energy_eV_per_atom": -0.834, "structure_is_from": "our own calculations"}, {"formula": "V3S4", "space_group": "C2/m", "share_of_atoms": 0.259, "formation_energy_eV_per_atom": -1.323, "structure_is_from": "the Materials Project"}, {"formula": "Se", "share_of_atoms": 0.074}], "energy_above_that_mixture_meV_per_atom": 29}, "structure": {"cell": {"a": 3.217, "c": 19.426}, "sites": [["V", "1a", 0, 0, 0], ["Mo", "1a", 0, 0, 0.3549], ["Mo", "1b", "1/3", "2/3", 0.6732], ["Se", "1b", "1/3", "2/3", 0.083], ["Se", "1b", "1/3", "2/3", 0.917], ["S", "1a", 0, 0, 0.5938], ["S", "1a", 0, 0, 0.7526], ["S", "1b", "1/3", "2/3", 0.2755], ["S", "1b", "1/3", "2/3", 0.4343]], "relaxed_in": "r²SCAN+rVV10", "before_relaxation": {"source": "a calculated one from the Alexandria database", "space_group": "P3m1", "cell": {"a": 3.23, "c": 21.303}, "sites": [["V", "1a", 0, 0, 0], ["Mo", "1a", 0, 0, 0.3509], ["Mo", "1b", "1/3", "2/3", 0.6742], ["Se", "1b", "1/3", "2/3", 0.0767], ["Se", "1b", "1/3", "2/3", 0.9234], ["S", "1a", 0, 0, 0.6014], ["S", "1a", 0, 0, 0.7471], ["S", "1b", "1/3", "2/3", 0.2781], ["S", "1b", "1/3", "2/3", 0.4238]]}}, "notes_on_the_results": {"notes": ["Through its 6 Se, V shares edges with 6 V. Through its 6 S, each Mo shares edges with 6 Mo.", "The strongest bonds, judged by their lengths, form layers, and the shortest contact between those is S–S at 3.61 Å.", "The magnetic order is undecided, since the lowest states are too close to rank with confidence.", "The band gap runs from the top of the valence bands at A in the majority spin to the bottom of the conduction bands at a point near k = (0.42, 0, 0.02) in the other. The least direct gap within one spin lies at H. Here k is in the reciprocal axes of the conventional cell.", "Calculated moments can open a gap as narrow as this crystal's in one that is really a metal, as r²SCAN's do in TaSe₂, though a real gap may also be wider."]}, "run_times": {"relaxation_and_ground_state": ["The learned potential PET-OMat, first guess at the structure, which DFT may not use (9 atoms): 11 s on 4 vCPUs (AMD EPYC).", "r²SCAN+rVV10 single point, 8 runs (9 atoms): from 9 s (144 k-points, light settings) to 31 s (256 k-points, spin-polarised, light settings) on 4 vCPUs (AMD EPYC), summing to 2.8 min.", "r²SCAN+rVV10 single point, 9 runs (spin-polarised, light settings): from 10 s (18 atoms, 64 k-points) to 45 s (36 atoms, 36 k-points) on 16 vCPUs (AMD EPYC), summing to 3.6 min.", "r²SCAN+rVV10 relaxation, 6 runs (spin-polarised): from 12 s (9 atoms, 288 k-points, 2 steps) to 65 s (36 atoms, 144 k-points, 2 steps) on 16 vCPUs (AMD EPYC), summing to 3.0 min.", "r²SCAN+rVV10 single point with band energies, 3 runs (9 atoms, 576 k-points, spin-polarised): from 15 s (bands at 9 k-points) to 31 s (bands at 54 k-points) on 16 vCPUs (AMD EPYC), summing to 76 s.", "Together these used 2.3 vCPU-hours."]}}